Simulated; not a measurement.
{"formula": "Ti2Co3Zn", "space_group": "P4/mmm", "property": "altermagnetism and spin splitting", "method": {"name": "r²SCAN", "program": "dft", "known_error": "Its classing of a given order agreed with a second analysis for all 137 antiferromagnets in our tests, so it is as sure as the calculated order and structure."}, "notes": ["The remaining notes are on the crystal's structure and ground state.", "r²SCAN puts the magnetic metals Cr, Fe and Co too low in energy beside many of their compounds, so one that has been made can seem unstable, most of all where that element is among its competing phases.", "r²SCAN can give a metal moments that are too large, or that the real one lacks, and can choose the wrong order."], "caution": "The crystal's structure or ground state is in some doubt; see the notes after the results.", "structure": {"cell": {"a": 2.991, "c": 8.526}, "sites": [["Ti", "2g", 0, 0, 0.1751], ["Co", "1c", 0.5, 0.5, 0], ["Co", "2h", 0.5, 0.5, 0.3343], ["Zn", "1b", 0, 0, 0.5]], "relaxed_in": "r²SCAN", "starting_structure": "a calculated one from the Alexandria database"}, "values": {"is_altermagnet": false, "largest_spin_moment_within_a_sphere_μB": 1.27}, "ground_state": {"method": "r²SCAN", "program": "dft", "energy_above_hull_meV_per_atom": 28, "magnetic_order": "antiferromagnetic", "kind_of_order_is_decided_in_this_method": false}, "notes_on_the_results": {"notes": ["In the calculated order, spins are opposed in all of the Co2–Co2 pairs at 2.83 Å and in none of the Co1–Co2 pairs at 2.85 Å. An element's sites are numbered as they come in the structure. The real crystal's pattern can be another.", "It isn't an altermagnet, since a translation takes one spin's atoms to the other's, which makes the two spins' bands the same at every k-point. None of the orders that were searched is one.", "The remaining notes are on the crystal's structure and ground state.", "The magnetic order is undecided, since the lowest states are too close to rank with confidence."]}}